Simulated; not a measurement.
{"title": "The residual resistivity of NiSi (MnP type) with Si on sites of Ni, 3.1 for each 100 of all its sites, which is 6% of its Ni sites", "composition, at.%": {"Ni": 46.9, "Si": 53.1}, "the perfect crystal": "NiSi (MnP type), Pnma (62)", "series": ["The residual resistivity of NiSi (MnP type) with Si on sites of Ni", "The residual resistivity of NiSi (MnP type) with defects, about 3 for each 100 of all the crystal's sites", "The residual resistivity of silicides with Si on sites of the other element, about 3 for each 100 of all the crystal's sites"], "method": "The Kubo–Greenwood formula, summed by our own script on the levels and velocities of plane-wave PAW DFT in VASP 6.6.1, in r²SCAN, PBEsol and LDA, all on structures that PBEsol relaxed at 400 eV on 2×2×2 k-points. Each method has one self-consistent run on each cell, on 8 other inequivalent k-points, at 400 eV, with a Gaussian smearing of 0.1 eV and the PBE PAW datasets Si and Ni. These cells have no spin, since PBEsol, begun with parallel moments, had kept none over 0.15 μB by the end of its relaxation, though its iterations can lose weak ones. A periodic cell conducts perfectly by itself, so each one's conductivity, as a mean over directions, was summed with an added scattering rate η of 0.1 to 0.5 eV (a Lorentzian's half width), and fitted to 1/(ρ + aη) + cη. The result is the cells' mean ρ, and the extrapolation is our own. The atoms are at rest, so it leaves out phonons, as well as grain boundaries, surfaces, spin–orbit coupling and localisation beyond the cell.", "structures found by": "Three supercells of different shapes each had 96 Ni and 96 Si sites. In each, 6 random Ni atoms were replaced by Si. Each cell was shaken and relaxed on the learned potential PET-MAD, and PBEsol then relaxed its atoms and its cell. The disorder is frozen in, and wasn't annealed. We didn't calculate whether the crystal would hold so much, or would hold it in this form, so a real film may instead have other defects, clusters or a second phase.", "our tests": "We compared about 680 of our results with about 3 defects for each 100 sites, in PBEsol, with the dilute limit by another method and program, which they needn't match exactly. In hosts with ample carriers, about 530 defects with no spin gave a median of 0.99 times that limit, with four fifths between 0.78 and 1.22 times, and all between 0.3 and 2.5. Another 70 weak scatterers, whose limit is under 5 µΩ·cm, gave 0.8 to 2.3 times, and 34 that were run with spin 0.2 to 1.9. In semimetals and other hosts with few carriers, 46 gave 0.1 to 3.3 times. That leaves out the cases that we call unresolved and ten whose guests lay in another place, and no larger amount was compared. The functionals share these errors, so their spread is no bound on them.", "lab check": "This method narrowly passed its lab check on crystals. r²SCAN (or PBEsol, for three with moments) was off by a factor of 1.32 on average, where our limit for passing is 1.35, against the measured residual resistivities of 21 crystals with 2 to 26% of vacancies or solutes. It gave 0.6 to 1.3 times the measured value, but 3.5 times for one nitride whose perfect crystal is unstable. It put in the right order all ten pairs that differ only in amount, and whose measured values differ by over 20%. None had interstitials or exchanged atoms, and none was of NiAl, TiN, Ru, Mo, Rh or Ir.", "doubts": ["Some of these results are doubtful; see the notes after them."], "results": {"r²SCAN": {"the residual resistivity, in µΩ·cm": 44.6, "the same from each cell alone, µΩ·cm": [49.8, 46.5, 37.4], "the same from η of 0.2 to 0.6 eV, µΩ·cm": 48.5, "the same for the perfect crystal, which should give zero, µΩ·cm": 0.9, "states at the Fermi level, per eV and atom": 0.31, "the perfect crystal's states there": 0.26}, "PBEsol": {"the residual resistivity, in µΩ·cm": 43.0, "the same from each cell alone, µΩ·cm": [46.5, 46.6, 35.8], "the same from η of 0.2 to 0.6 eV, µΩ·cm": 46.9, "the same for the perfect crystal, which should give zero, µΩ·cm": 1.0, "states at the Fermi level, per eV and atom": 0.33, "the perfect crystal's states there": 0.27}, "LDA": {"the residual resistivity, in µΩ·cm": 42.5, "the same from each cell alone, µΩ·cm": [46.2, 46.1, 35.2], "the same from η of 0.2 to 0.6 eV, µΩ·cm": 46.4, "the same for the perfect crystal, which should give zero, µΩ·cm": 0.9, "states at the Fermi level, per eV and atom": 0.33, "the perfect crystal's states there": 0.27}}, "the methods' range, as % of their mean": 5, "the resistivity over the number of defects for each 100 of all the sites, µΩ·cm": {"r²SCAN": 14, "PBEsol": 14, "LDA": 14}, "each element's rough share of the states at the Fermi level within the atoms' spheres, in r²SCAN, %": {"Ni": 78, "Si": 22}, "the relaxed cells, in PBEsol": {"density, g/cm³": 5.86, "the perfect crystal's density, g/cm³": 6.09, "swelling over the perfect crystal with as many sites, % by volume (unsure by 0.5 points or more)": 1.6, "the largest principal strain of any cell against the perfect crystal, at equal volumes, % (unsure by up to 2 points)": 3.1, "rms move of the atoms from their sites, Å": 0.1, "shortest and typical distance from an atom of the first element to the nearest of the second, Å": {"Ni–Ni": [2.45, 2.61], "Ni–Si": [2.2, 2.27], "Si–Si": [2.32, 2.61]}}, "the first cell": {"vectors, Å": [[-0.011, 6.868, -11.109], [-10.106, -6.847, -5.552], [-10.089, 6.841, 5.529]], "atoms, Å": [["Si", -14.2, 0.83, -5.06], ["Si", -13.5, 2.56, -2.31], ["Si", -11.01, 2.57, -0.52], ["Si", -11.7, 0.87, -3.3], ["Si", -14.23, 0.83, 0.45], ["Si", -13.54, 9.32, -7.9], ["Si", -11.07, 9.45, -6.1], ["Si", -11.74, 7.71, -8.83], ["Si", -14.21, 4.29, -10.62], ["Si", -13.56, 5.97, -7.84], ["Si", -11.05, 6.03, -6.08], ["Si", -11.71, 4.28, -8.85], ["Si", -14.22, 4.23, -5.06], ["Si", -13.5, 5.98, -2.29], ["Si", -11.01, 6.0, -0.51], ["Si", -11.71, 4.27, -3.3], ["Si", -5.0, 4.41, -12.81], ["Si", -14.24, 4.28, 0.45], ["Si", -3.37, -0.72, -2.35], ["Si", -11.06, 12.85, -6.11], ["Si", -11.76, 4.28, 2.25], ["Si", -14.26, 7.71, -5.02], ["Si", -3.44, 2.58, -7.84], ["Si", -11.0, 9.41, -0.53], ["Si", -11.75, 7.72, -3.29], ["Si", -9.21, -2.57, -5.08], ["Si", -8.48, -0.84, -2.31], ["Si", -5.95, 6.13, -11.49], ["Si", -6.68, -2.55, -3.41], ["Si", -7.67, 2.6, -9.89], ["Si", -9.24, 0.75, -10.6], ["Si", -8.54, 2.58, -7.62], ["Si", -5.91, 2.57, -6.14], ["Si", -6.72, 0.73, -8.73], ["Si", -7.62, 2.6, -4.45], ["Si", -9.27, 0.76, -5.1], ["Si", -8.52, 2.59, -2.11], ["Si", -5.94, 2.6, -0.49], ["Si", -6.66, 0.78, -3.19], ["Si", -7.53, 7.76, -6.62], ["Si", -9.22, 0.88, 0.47], ["Si", -8.5, 9.53, -7.94], ["Si", -5.86, 9.54, -6.01], ["Si", -6.65, 7.78, -8.97], ["Si", -9.22, 4.42, -10.72], ["Si", -8.51, 5.97, -7.9], ["Si", -5.89, 5.94, -5.98], ["Si", -6.68, 4.42, -8.73], ["Si", -9.28, 4.4, -5.11], ["Si", -8.49, 6.01, -2.29], ["Si", -5.93, 6.0, -0.48], ["Si", -6.67, 4.39, -3.17], ["Si", -9.22, 4.3, 0.48], ["Si", -8.48, 5.99, 3.25], ["Si", -16.04, 6.01, -11.66], ["Si", -6.66, 4.31, 2.27], ["Si", -9.32, 7.73, -5.01], ["Si", -8.48, 9.33, -2.4], ["Si", -15.98, 2.44, -6.0], ["Si", -6.66, 7.7, -3.26], ["Si", -9.19, 7.69, 0.46], ["Si", -18.58, 2.54, -2.29], ["Si", -16.03, 2.54, -0.55], ["Si", -16.77, 0.84, -3.27], ["Si", -17.61, 4.27, -6.65], ["Si", -9.24, 11.12, -5.15], ["Si", -18.6, 5.95, -8.07], ["Si", -15.9, 5.95, -5.94], ["Si", -16.75, 4.27, -9.02], ["Si", -4.15, 0.88, -5.07], ["Si", -3.44, 2.59, -2.32], ["Si", -11.01, -4.28, -6.05], ["Si", -1.61, 0.88, -3.29], ["Si", -4.13, 0.9, 0.51], ["Si", -13.54, 2.58, -13.39], ["Si", -10.98, 2.59, -11.62], ["Si", -11.73, 0.88, -14.36], ["Si", -4.13, 4.31, -10.41], ["Si", -3.43, 6.04, -7.8], ["Si", -11.01, -0.85, -11.63], ["Si", -1.67, 4.3, -8.81], ["Si", -4.12, 4.28, -5.03], ["Si", -13.49, -0.85, -7.85], ["Si", -11.02, -0.89, -6.07], ["Si", -11.73, -2.58, -8.83], ["Si", -14.23, -2.56, -5.06], ["Si", -13.5, -0.86, -2.3], ["Si", -11.04, 6.03, -11.64], ["Si", -11.73, -2.58, -3.28], ["Si", -14.24, 0.87, -10.62], ["Si", -13.51, 2.57, -7.86], ["Si", -10.99, 2.57, -6.07], ["Si", -11.7, 0.88, -8.85], ["Si", -7.53, 0.79, -12.29], ["Si", -9.23, -6.0, -5.08], ["Si", -8.44, 2.68, -13.49], ["Si", -5.96, 2.61, -11.53], ["Si", -16.73, 7.7, -9.09], ["Si", -9.28, -2.59, -10.54], ["Si", -8.49, -0.91, -7.82], ["Si", -5.95, -0.87, -6.05], ["Si", -16.77, 4.22, -3.25], ["Ni", -15.08, 0.84, -1.76], ["Ni", -12.64, 2.56, -4.53], ["Ni", -10.03, 2.58, -3.88], ["Ni", -12.56, 0.86, -1.07], ["Ni", -15.23, 7.69, -7.26], ["Ni", -12.69, 2.56, 1.03], ["Ni", -10.18, 2.57, 1.7], ["Ni", -12.63, 7.69, -6.61], ["Ni", -15.2, 4.22, -7.27], ["Ni", -12.68, 6.0, -10.06], ["Ni", -10.18, 6.04, -9.4], ["Ni", -12.57, 4.27, -6.63], ["Ni", -15.08, 4.26, -1.75], ["Ni", -12.69, 5.99, -4.52], ["Ni", -10.18, 6.01, -3.81], ["Ni", -12.56, 4.27, -1.07], ["Ni", -12.68, 5.99, 1.01], ["Ni", -10.16, 5.99, 1.71], ["Ni", -12.73, 11.15, -6.68], ["Ni", -5.0, 0.83, -7.29], ["Ni", -12.7, 9.42, -4.53], ["Ni", -10.19, 9.47, -3.86], ["Ni", -12.58, 7.71, -1.08], ["Ni", -10.05, 4.3, -12.87], ["Ni", -7.64, -0.84, -4.54], ["Ni", -5.08, -0.83, -3.85], ["Ni", -7.47, 4.36, -12.26], ["Ni", -10.04, 0.83, -7.3], ["Ni", -5.17, 2.56, -9.34], ["Ni", -7.54, 0.81, -6.56], ["Ni", -10.04, 0.86, -1.76], ["Ni", -5.14, 2.58, -3.87], ["Ni", -7.53, 0.86, -1.02], ["Ni", -10.05, 7.74, -7.27], ["Ni", -7.64, 2.62, 1.0], ["Ni", -5.09, 2.61, 1.74], ["Ni", -10.06, 4.31, -7.3], ["Ni", -7.66, 6.04, -10.07], ["Ni", -5.1, 6.07, -9.31], ["Ni", -7.53, 4.32, -6.55], ["Ni", -10.06, 4.3, -1.76], ["Ni", -7.63, 6.03, -4.51], ["Ni", -5.08, 6.02, -3.81], ["Ni", -7.52, 4.33, -1.01], ["Ni", -10.1, 11.15, -7.33], ["Ni", -7.62, 6.0, 1.04], ["Ni", -15.18, -0.86, -3.83], ["Ni", -7.52, 11.15, -6.63], ["Ni", -10.07, 7.71, -1.76], ["Ni", -7.63, 9.37, -4.6], ["Ni", -15.2, 2.56, -9.37], ["Ni", -7.52, 7.7, -1.06], ["Ni", -10.05, 7.69, 3.8], ["Ni", -17.72, 2.54, -4.52], ["Ni", -15.19, 2.54, -3.82], ["Ni", -17.62, 0.85, -1.07], ["Ni", -10.02, 11.12, -1.74], ["Ni", -17.75, 5.97, -10.19], ["Ni", -15.2, 5.98, -9.4], ["Ni", -4.99, 0.91, -1.71], ["Ni", -2.57, 2.57, -4.52], ["Ni", -10.16, -4.31, -9.37], ["Ni", -2.48, 0.9, -1.05], ["Ni", -5.11, 7.74, -7.24], ["Ni", -12.67, -4.28, -4.5], ["Ni", -10.15, -4.29, -3.83], ["Ni", -12.57, 0.89, -12.15], ["Ni", -4.98, 4.31, -7.28], ["Ni", -2.6, 6.04, -10.05], ["Ni", -10.22, -0.86, -14.99], ["Ni", -2.49, 4.29, -6.61], ["Ni", -4.97, 4.3, -1.72], ["Ni", -12.66, -0.84, -10.07], ["Ni", -10.16, -0.88, -9.36], ["Ni", -12.58, -2.57, -6.62], ["Ni", -15.09, 4.32, -12.87], ["Ni", -12.66, -0.86, -4.51], ["Ni", -10.16, -0.89, -3.83], ["Ni", -12.56, 4.29, -12.17], ["Ni", -15.07, 0.83, -7.3], ["Ni", -12.65, 2.58, -10.08], ["Ni", -10.02, 2.61, -9.44], ["Ni", -12.54, 0.87, -6.62], ["Ni", -10.01, 0.87, -12.82], ["Ni", -7.63, -4.27, -4.57], ["Ni", -15.2, 2.56, 1.68], ["Ni", -10.06, -2.59, -7.29], ["Ni", -7.62, -0.94, -10.06], ["Ni", -15.2, 5.95, -3.8], ["Ni", -7.53, -2.59, -6.59]]}, "notes_on_the_results": {"doubts": ["A cell changed its shape by 3%, which a film's surroundings might not allow."]}, "run_times": ["relaxations with the learned potential PET-MAD, and not DFT, 4 runs (192 atoms): 33 to 41 s each on 4 vCPUs (AMD EPYC).", "PBEsol test for moments, in VASP, 4 runs (192 atoms): 892 to 1,552 s each on 32 vCPUs (AMD EPYC, Intel Xeon).", "PBEsol relaxation, in VASP, 4 runs (192 atoms): 1,299 to 3,369 s each on 32 vCPUs (AMD EPYC).", "r²SCAN single point with optical matrix elements, in VASP, 6 runs (192 atoms): 1,381 to 2,341 s each on 32 vCPUs (AMD EPYC, Intel Xeon).", "PBEsol single point with optical matrix elements, in VASP, 6 runs (192 atoms): 1,241 to 10,996 s each on 32 vCPUs (AMD EPYC).", "LDA single point with optical matrix elements, in VASP, 6 runs (192 atoms): 884 to 1,821 s each on 32 vCPUs (AMD EPYC, Intel Xeon)."]}